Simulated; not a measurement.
{"formula": "Cs2KSc3F12", "space_group": "R-3m", "property": "electric field gradients and quadrupole couplings", "method": {"name": "r²SCAN", "program": "dft", "known_error": "In our tests on 74 crystals, 83 quadrupole couplings of various elements lay typically 10% from the measured ones, and within 25% four times in five, though small ones can be far off."}, "notes": ["The gradients are for atoms at rest. Vzz is the tensor's principal value of largest size. A coupling is the size of eQVzz/h, for the isotope's tabulated quadrupole moment Q (Stone, IAEA, INDC(NDS)-0833, 2021). A site's number counts its element's sites in the structure's order.", "The remaining notes are on the crystal's structure and ground state.", "The gap of a halide in r²SCAN is typically 25 to 35% too narrow, by our tests."], "values": {"sites": {"Cs": {"Vzz_1e21_V_per_m2": -2.36, "asymmetry": 0.0, "isotope": "133Cs", "quadrupole_coupling_size_MHz": 0.196, "highest_NQR_line_MHz": 0.042}, "K": {"Vzz_1e21_V_per_m2": 2.8, "asymmetry": 0.0, "isotope": "39K", "quadrupole_coupling_size_MHz": 4.08, "highest_NQR_line_MHz": 2.04}, "Sc": {"Vzz_1e21_V_per_m2": -5.22, "asymmetry": 0.15, "Vzz_axis": "along c (towards a neighbouring F)", "isotope": "45Sc", "quadrupole_coupling_size_MHz": 27.8, "highest_NQR_line_MHz": 5.94}, "F1": {"Vzz_1e21_V_per_m2": 4.26, "asymmetry": 0.64}, "F2": {"Vzz_1e21_V_per_m2": 1.51, "asymmetry": 0.14}}}, "structure": {"cell": {"a": 7.818, "c": 18.82}, "sites": [["Cs", "6c", 0, 0, 0.3803], ["K", "3a", 0, 0, 0], ["Sc", "9d", 0.5, 0, 0.5], ["F", "18h", 0.125, 0.875, 0.1578], ["F", "18h", 0.1549, 0.8451, 0.7294]], "relaxed_in": "r²SCAN", "starting_structure": "a calculated one from the Alexandria database"}, "ground_state": {"method": "r²SCAN", "program": "dft", "energy_above_hull_meV_per_atom": 17, "magnetic_order": "none"}, "notes_on_the_results": {"notes": ["Among the atoms of Sc, Vzz lies along 3 different directions."]}, "run_times": {"this_property": ["r²SCAN single point with electric field gradients (18 atoms, 5×5×5 k-mesh): 20 s on 4 vCPUs (Intel Xeon)."]}}